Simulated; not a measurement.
{"formula": "Ce2InS5", "space_group": "Pbam", "property": "orbital make-up of the electronic states", "method": {"name": "r²SCAN, with Löwdin's projections of the states", "program": "our DFT code", "known_error": "In our tests on 61 crystals, our DFT code and VASP agreed within 0.05 eV on a centre and 1 point on a share nine times in ten, but another choice of orbitals often changes a share by 10 to 60% of itself, and typically moves a centre by 0.1 eV, or by 0.3 for an early metal's d and 0.7 for a metal's p."}, "notes": ["Our DFT code projects the states on free atoms' orbitals, made orthogonal by Löwdin's method, and our own script averages over energy, so counts and shares are approximate.", "A shell's centre is the mean energy of the middle 80% of its filled states, over all its element's atoms, and its marks are the means around their 10% and 90% points. Its count includes its share of the bonds, so a formally empty shell has one too.", "Energies are from the Fermi level, and states are counted down to −12 eV, or −17 for Ce 5d, In 5s, In 5p and S 3p. A shell may have gaps between its marks, so its centre is a mean and needn't be a level. Weight in a distant band can pull a mark far out, and the centre too.", "Densities of states are of both spins, and are converged to about 5%, except beside narrow peaks and in dips. Those at the Fermi level are averaged over about 0.1 eV, so beside a steep edge they take in its tail.", "Most metals' empty p shells aren't projected on, so their neighbours' counts and shares take in part of that weight.", "The d shell of Ce is wide enough to take in part of the neighbours' states, so its weight in the filled states and at the Fermi level can be too high.", "These states are calculated without spin–orbit coupling, which would split Ce 4f and In 5p.", "The remaining notes are on the crystal's structure and ground state.", "r²SCAN leaves the 4f electron of trivalent Ce at the Fermi level, which can make an insulator a metal. A partly filled 4f shell has several states in r²SCAN, and a calculation can end in one that is up to 0.1 eV per atom above the lowest.", "r²SCAN can give a metal moments that are too large, or that the real one lacks, and can choose the wrong order."], "caution": "The crystal's structure or ground state is in some doubt; see the notes after the results.", "values": {"filled_shells": {"Ce 5d": {"electrons_per_atom": 1.9, "centre_eV": null, "lower_mark_eV": null, "upper_mark_eV": -1.6}, "Ce 4f": {"electrons_per_atom": 1.1, "centre_eV": -0.79, "lower_mark_eV": -2.7, "upper_mark_eV": 0.0}, "In 5s": {"electrons_per_atom": 0.9, "centre_eV": -6.3, "lower_mark_eV": -12.9, "upper_mark_eV": -3.1}, "In 5p": {"electrons_per_atom": 1.5, "centre_eV": null, "lower_mark_eV": null, "upper_mark_eV": -1.9}, "S 3p": {"electrons_per_atom": 4.6, "centre_eV": -2.56, "lower_mark_eV": -4.5, "upper_mark_eV": -0.9}}, "states_at_the_fermi_level_per_eV_per_atom": 0.84, "mean_states_per_eV_per_atom_in_ranges_from_the_fermi_level": {"−1.5 to 0 eV": 0.63, "−0.3 to 0 eV": 0.46, "0 to 0.3 eV": 0.42, "0 to 1.5 eV": 2.03}, "shares_at_the_fermi_level_percent": {"Ce 4f": 96, "S 3p": 2, "Ce 5d": 2}, "states_at_the_fermi_level_per_eV_per_atom_of_its_element": {"Ce 5d": 0.052, "Ce 4f": 3.2, "In 5s": 0.007, "In 5p": 0.007, "S 3p": 0.028}}, "structure": {"cell": {"a": 7.701, "b": 11.579, "c": 3.919}, "sites": [["Ce", "4g", 0.0288, 0.3243, 0], ["In", "2b", 0, 0, 0.5], ["S", "2d", 0, 0.5, 0.5], ["S", "4g", 0.1707, 0.0943, 0], ["S", "4h", 0.18, 0.8029, 0.5]], "relaxed_in": "r²SCAN", "starting_structure": "a calculated one from the Alexandria database"}, "ground_state": {"method": "r²SCAN", "program": "our DFT code", "energy_above_hull_meV_per_atom": 32, "magnetic_order": "antiferromagnetic", "kind_of_order_is_decided_in_this_method": false}, "notes_on_the_results": {"notes": ["Part of Ce 5d lies far down, among the s bands, which pull its lower mark down to −12.1 eV, and can pull its centre too, which comes out at −4.06 eV, so neither is given as a value.", "Part of In 5p lies far down, among the s bands, which pull its lower mark down to −12.7 eV, and can pull its centre too, which comes out at −6.35 eV, so neither is given as a value.", "Within 1.5 eV of the Fermi level the density of states, per eV and atom and averaged over about 0.1 eV, is highest (3.80) at +1.15 eV. It stays above half of that from +0.83 to +1.38 eV. Within 1.5 eV of the Fermi level it is lowest (0.14) at +0.30 eV.", "The remaining notes are on the crystal's structure and ground state.", "The magnetic order is undecided, since the lowest states are too close to rank with confidence."]}, "run_times": {"this_property": ["Our DFT code, r²SCAN single point with density of states (16 atoms, 135 k-points, 918-point k-mesh for the density of states, spin-polarised): 5.2 min on 16 vCPUs (AMD EPYC).", "Our DFT code, r²SCAN single point with density of states (16 atoms, 490 k-points, 918-point k-mesh for the density of states, spin-polarised): 12 min on 32 vCPUs (Intel Xeon).", "Together these used 8.0 vCPU-hours."]}}